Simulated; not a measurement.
{"formula": "Y4Pd6Pt7", "space_group": "Im-3m", "property": "plasma frequency and Fermi velocity", "method": {"name": "r²SCAN", "program": "The DFT code and BoltzTraP2 26.3.1", "known_error": "In our tests on 28 metals, its plasma frequencies missed the measured ones by 13% in the median and were mostly too high, most of all in the magnets Fe and FeSn, at 1.7 and 2.6 times the measured."}, "notes": ["BoltzTraP2 interpolated the bands from 84 irreducible k-points. The sums over the Fermi surface are at 300 K, without spin–orbit coupling. The plasma frequency is Drude's, unscreened. All electrons are taken to have one mean free path λ, which isn't calculated. Correlations that make electrons heavier are left out."], "values": {"plasma_frequency_eV": 3.01, "rms_fermi_velocity_1e5_m_per_s": 4.56, "resistivity_times_mean_free_path_1e-16_ohm_m2": 26.0}, "structure": {"cell": {"a": 8.472}, "sites": [["Y", "8c", 0.25, 0.25, 0.25], ["Pd", "12e", 0.3012, 0, 0], ["Pt", "2a", 0, 0, 0], ["Pt", "12d", 0.25, 0, 0.5]], "relaxed_in": "r²SCAN", "starting_structure": "a calculated one from the Alexandria database"}, "ground_state": {"method": "r²SCAN", "program": "dft", "energy_above_hull_meV_per_atom": 79, "magnetic_order": "none"}, "notes_on_the_results": {"notes": ["On their own k-mesh, these sums have 0.30 states per eV and atom at the Fermi level."]}, "run_times": {"this_property": ["r²SCAN single point with band energies (17 atoms, 6×6×6 k-mesh, bands at 20 k-points): 34 s on 4 vCPUs (Intel Xeon).", "r²SCAN single point with band energies, 4 runs (17 atoms, 6×6×6 k-mesh): from 13 s (bands at 35 k-points) to 34 s (bands at 320 k-points) on 16 vCPUs (Intel Xeon), summing to 1.7 min.", "BoltzTraP2, band interpolation and Boltzmann transport, 3 runs (17 atoms, 6 bands): from 4 s (35 irreducible k-points) to 5 s (84 irreducible k-points) on 4 vCPUs (AMD EPYC), summing to 14 s.", "Together these used 30 vCPU-minutes."]}}